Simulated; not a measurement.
{"formula": "ZrOS", "space_group": "P4/nmm", "property": "surface energy and band edges", "of": {"face": "(1 0 0)", "termination": "ZrOS, with ZrOS at 1.80 Å beneath it as cut"}, "method": {"name": "r²SCAN on a slab, with HSE06 for the band edges that are marked so", "program": "dft", "known_error": "In our tests on ten faces, ionisation energies were on average 0.4 eV off in HSE06 and 0.8 in r²SCAN, and up to 1.1 and 1.7 too low (MgO), and seven faces' affinities 0.3 and 0.4 eV off on average, and up to 0.9 and 1.2; the surface energy is untested."}, "notes": ["The cut breaks 17.4 Zr–S (2.78 Å) and 8.7 Zr–O (2.19 Å) bonds per nm², for the two new faces together.", "The slab is bare and stoichiometric. A learned potential (PET-OMat) chose its cut and starting positions, from which r²SCAN relaxed it, with its middle held. A reconstruction may have been missed.", "The remaining notes are on the crystal's structure and ground state.", "A real form can lie above another if it is made at high pressure or temperature. DFT can also misrank two forms, as r²SCAN puts rutile above anatase, and hcp Co above bcc.", "The gap in r²SCAN is typically 20 to 30% too narrow, by our tests."], "caution": "Some of these results are doubtful; see the notes after them.", "structure": {"origin_choice": 2, "cell": {"a": 3.601, "c": 6.377}, "sites": [["Zr", "2c", 0.25, 0.25, 0.1958], ["O", "2a", 0.75, 0.25, 0], ["S", "2c", 0.25, 0.25, 0.6288]], "relaxed_in": "r²SCAN", "starting_structure": "a calculated one from the Materials Project", "slab": {"atoms": 36, "thickness_A": 21.6, "surface_cell": {"a": 3.6, "b": 6.38, "gamma": 90.0}}}, "values": {"surface_energy_J_per_m2": 0.96, "ionisation_energy_eV": 6.04, "electron_affinity_eV": 4.85, "ionisation_energy_hse06_eV": 6.42, "electron_affinity_hse06_eV": 4.76, "gap_at_face_eV": 1.19, "tensile_surface_stress_averaged_over_directions_N_per_m": 2.7, "outer_atoms_move_out_from_slab_middle_A": {"Zr": -0.1, "O": 0.68, "S": -0.02}}, "ground_state": {"method": "r²SCAN", "program": "dft", "energy_above_hull_meV_per_atom": 29, "magnetic_order": "none"}, "notes_on_the_results": {"notes": ["Relaxing moves O atoms by up to 1.3 Å, so the values are of a face that has rearranged, and may no longer end as it was cut.", "The remaining notes are on the crystal's structure and ground state.", "The crystal lies 29 meV per atom above another structure of this formula, a measured one (COD 9009070) in space group P2_13."]}, "run_times": {"this_property": ["The learned potential PET-OMat, first guess at the structure, which DFT may not use (6 atoms): 11 s on 4 vCPUs (AMD EPYC).", "The learned potential PET-OMat, screening and relaxations of candidate slabs, 3 runs (at most 128 atoms): from 43 s (1 face) to 1.7 min (12 faces) on 16 vCPUs (AMD EPYC), summing to 3.8 min.", "r²SCAN relaxation in a fixed cell (12 atoms, 25 k-points, cell with vacuum, 4 steps): 21 s on 4 vCPUs (AMD EPYC 7571).", "r²SCAN single point, 2 runs: 5 s (12 atoms, 36 k-points, cell with vacuum) and 5 s (6 atoms, 144 k-points) on 4 vCPUs (Intel Xeon 6975P-C).", "r²SCAN relaxation in a fixed cell (18 atoms, 25 k-points, cell with vacuum, 2 steps): 11 s on 4 vCPUs (AMD EPYC).", "r²SCAN relaxation in a fixed cell, 4 runs (15 k-points, cell with vacuum): from 10 s (24 atoms, 5 steps) to 16 s (42 atoms, 5 steps) on 16 vCPUs (AMD EPYC), summing to 55 s.", "r²SCAN single point, 8 runs: from 5 s (12 atoms, 16 k-points, cell with vacuum) to 27 s (30 atoms, 18 k-points, cell with vacuum) on 4 vCPUs (AMD EPYC), summing to 1.7 min.", "r²SCAN single point, 2 runs (cell with vacuum): 13 s (42 atoms, 18 k-points) and 20 s (36 atoms, 24 k-points) on 16 vCPUs (AMD EPYC).", "r²SCAN single point with band energies, 3 runs: from 5 s (6 atoms, 216 k-points, bands at 1 k-point) to 21 s (18 atoms, 36 k-points, bands at 23 k-points, cell with vacuum) on 4 vCPUs (AMD EPYC), summing to 31 s.", "r²SCAN single point with band energies, 2 runs (bands at 26 k-points, cell with vacuum): 23 s (42 atoms, 18 k-points) and 24 s (36 atoms, 24 k-points) on 16 vCPUs (AMD EPYC).", "HSE06 single point (6 atoms, 216 k-points): 10 s on 16 vCPUs (AMD EPYC).", "HSE06 single point, 3 runs (cell with vacuum): from 9 s (12 atoms, 16 k-points) to 38 s (30 atoms, 8 k-points) on 16 vCPUs (AMD EPYC), summing to 69 s.", "Together these used 2.2 vCPU-hours.", "These runs were for 3 cuts of its faces together."]}}